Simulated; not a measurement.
{"formula": "TiMoS3", "space_group": "P2_1/m", "property": "relaxed structure and formation energy", "method": {"name": "r²SCAN", "program": "dft", "known_error": "On compounds other than oxides and halides in our tests, it missed measured formation enthalpies by 0.06 eV per atom and volumes by 1.6% on average. Its competing phases and elements may have used any of our builds. Put on one zero, their energies agreed within 0.13 meV per atom in nine of ten, but about one magnetic run in fifty ended in another state."}, "notes": ["A learned potential took the relaxation's first steps, and DFT finished it. No distortion of lower symmetry was looked for, except any that an order of spins or orbitals brings, so the crystal may be unstable against one.", "The hull is built from a list of measured and predicted phases of these elements, in the same method. Most of those were relaxed by a learned potential and then loosely by DFT, which in a few left the potential's cell as it was.", "In our tests the cohesive energies of 22 transition metals missed by 0.4 eV per atom on average, and a compound carries its elements' errors in proportion.", "The states at the Fermi level are averaged over about 0.1 eV.", "A label such as S1 counts that element's sites, in the structure's order.", "The formation energy is relative to ω-Ti (lower in r²SCAN than its usual form), bcc Mo and orthorhombic S₈.", "Our list of phases has no other structure of this formula, so none was compared.", "The relaxed crystal is itself among the listed phases, one from the Materials Project."], "structure": {"cell": {"a": 6.137, "b": 3.286, "c": 8.738, "beta": 105.65}, "sites": [["Ti", "2e", 0.2387, 0.25, 0.4938], ["Mo", "2e", 0.3842, 0.25, 0.8766], ["S", "2e", 0.5205, 0.25, 0.3301], ["S", "2e", 0.7758, 0.25, 0.9915], ["S", "2e", 0.9968, 0.25, 0.6749]], "relaxed_in": "r²SCAN", "before_relaxation": {"source": "a calculated one from the Materials Project", "space_group": "P2_1/m", "cell": {"a": 6.157, "b": 3.277, "c": 8.748, "beta": 105.24}, "sites": [["Ti", "2e", 0.2365, 0.25, 0.4943], ["Mo", "2e", 0.3819, 0.25, 0.875], ["S", "2e", 0.5209, 0.25, 0.3298], ["S", "2e", 0.7754, 0.25, 0.9873], ["S", "2e", 0.9961, 0.25, 0.6775]]}}, "values": {"formation_energy_eV_per_atom": -1.234, "energy_above_hull_meV_per_atom": 30, "cohesive_energy_eV_per_atom": 5.07, "band_gap_eV": 0.0, "states_at_fermi_level_per_eV_per_atom": 0.35, "unenhanced_sommerfeld_coefficient_mJ_per_K2_per_mol_of_atoms": 0.84, "density_g_per_cm3": 4.7, "volume_Å3_per_atom": 16.97, "magnetic_order": "none", "dimensions_of_bonding": 3, "is_polar": false, "nearest_neighbours_Å": {"Mo–S": 2.34, "Ti–S": 2.41}, "neighbours": {"Ti": "6 S at 2.41 to 2.52 Å, 1 Mo at 3.22 Å and 2 Ti at 3.29 Å [TiS₆ octahedron, angles 84 to 95°]", "Mo": "6 S at 2.34 to 2.62 Å, 4 Mo (2 at 2.78 and 2 at 3.29 Å) and 1 Ti at 3.22 Å [MoS₆ octahedron, uneven bonds, angles 78 to 108°]", "S1": "3 Ti (2 at 2.45 and 1 at 2.52 Å) and 2 Mo at 2.62 Å", "S2": "3 Mo (1 at 2.34 and 2 at 2.37 Å)", "S3": "3 Ti (2 at 2.41 and 1 at 2.44 Å) and 1 Mo at 2.55 Å"}, "lowest_mixture_of_other_formulas": [{"formula": "MoS2", "space_group": "P6_3/mmc", "share_of_atoms": 0.5, "formation_energy_eV_per_atom": -0.977, "structure_is_from": "the Materials Project"}, {"formula": "Ti3S4", "space_group": "P6_3/m", "share_of_atoms": 0.467, "formation_energy_eV_per_atom": -1.663, "structure_is_by_analogy": true}, {"formula": "Mo", "share_of_atoms": 0.033}], "energy_above_that_mixture_meV_per_atom": 30}, "notes_on_the_results": {"notes": ["Through its 6 S, Ti shares a face with 1 Mo, edges with 6 Ti, and corners with 6 Mo. Through its 6 S, Mo shares a face with 1 Ti, edges with 4 Mo, and corners with 6 Ti.", "No lower state came from starting with parallel or opposed spins. The first, coarse run had moments, which died in the relaxation."]}, "run_times": {"relaxation_and_ground_state": ["The learned potential PET-MAD, first guess at the structure, which DFT may not use (10 atoms): 14 s on 4 vCPUs (AMD EPYC).", "r²SCAN single point, 14 runs: from 6 s (10 atoms, 180 k-points, light settings) to 96 s (20 atoms, 108 k-points, spin-polarised, light settings) on 4 vCPUs, summing to 7.3 min.", "r²SCAN relaxation (10 atoms, 240 k-points, spin-polarised, 7 steps): 5 s on one H100 GPU.", "r²SCAN relaxation (10 atoms, 240 k-points, spin-polarised, 7 steps): 59 s on 4 vCPUs (Intel Xeon 6975P-C).", "r²SCAN single point with band energies (10 atoms, 280 k-points, bands at 362 k-points): 26 s on 4 vCPUs (Intel Xeon 6975P-C).", "Together these used 36 vCPU-minutes and 5 s of an H100."]}}